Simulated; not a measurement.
{"property": "XPS core-level shifts at a defect", "host": "α-Al₂O₃", "formula": "Al2O3", "space_group": "R-3c", "defect": "Mo on a site of Al", "symbol": "Mo_Al(+3)", "charge": 3, "series": ["Core-level shifts of Mo in α-Al₂O₃", "Core-level shifts of the host's atoms around a guest on a site of Al in α-Al₂O₃"], "method": "Every value is calculated by DFT, and not measured, in the plane-wave PAW program VASP 6.6.1. The cell has 190 sites, on a lattice from r²SCAN in our DFT code, with one mean-value k-point, a cutoff of 410 eV and the PAW files Al_GW, Mo_sv and O. The start is the lowest state of this charge in an earlier search of many sites, shapes and spins, in r²SCAN and HSE06. Its relaxation is in the meta-GGA r²SCAN, as a closed shell. That state's bonds, charges and core levels are used to choose at most three atoms, within 5.5 Å of the defect. On that structure, r²SCAN, the screened hybrid HSE06 and the GGA PBEsol give each one's binding energy as the difference of two total energies (ΔSCF), without and with a whole core hole. Its electron leaves the cell, the valence electrons relax, and the atoms and the other core electrons are held. The hole has no spin, and there is no spin–orbit coupling. Such an energy holds a constant of the PAW file, so only its shift is given, from a reference in the same supercell. Our own code aligns each cell with the perfect one by its far atoms' core levels, and takes out the potential of a charged defect's images, as Kumagai and Oba's point charges (Phys. Rev. B 89, 195205) in the crystal's calculated static permittivity. Bader charges are from critic2, with the smooth valence density summed in the whole density's basins, so they can differ from all-electron ones. The warm-ups start from neutral atoms' density, which in a charged cell draws a harmless warning from VASP's mixer (BRMIX).", "definitions": "A positive shift is to a higher binding energy. It's that between two peaks of one sample, with one Fermi level, in the limit of few defects. A defect that moves the Fermi level also moves all the peaks together, which isn't counted. A charged defect's own potential is counted, with no screening by free carriers or by a nearby defect of the other sign. The initial-state part is from the Kohn–Sham core level in the ground state, and the screening part is the rest, which is negative where the electrons screen the hole better than at the reference. The final state is the one that an SCF with a closed shell reached, and there are no satellites, widths or intensities. Few atoms lie beside a dilute defect, so a shift doesn't show that its peak could be seen. A small v is a vacancy.", "lab_check": "This method missed its lab check, whose mark was a mean miss of 25%. On 36 shifts of a host's atom with one or two known bonds changed, r²SCAN's mean miss was 0.63 eV, or 56% of the measured shifts' mean size (59% in HSE06 and 52% in PBEsol). Of the 34 that were measured at 0.3 eV or more, it gave 33 the right sign and 1 almost no shift, but it gave the smaller shift of Si–H in silicon the wrong sign. All are lines of O, C, Si, Ge or As, so no metal's line was checked, and none was measured at a lone defect in a bulk crystal. They are of the same bond at a surface, at an interface or in a film, where its strain, screening and charge differ. Our shift was too large in 13 of the 14 where our defect was charged (mostly O–H), and too small in 15 of the 22 where it was neutral. On 6 shifts between two forms of a guest, mostly in heavily doped or implanted samples, r²SCAN's mean miss was 2.55 eV (89%), with every sign right. Most of that miss is from two shifts in SiO₂ between forms of opposite charge, which it made about 2.5 times too large.", "known_error": "In our tests in r²SCAN, a cell about twice as large moved 35 shifts at 16 charged defects by a mean 0.02 eV (1.5% of their mean size) and at most 0.08, and 12 shifts at 6 neutral ones by a mean 0.04 eV (6%) and at most 0.15, at a deep defect in silicon. A cutoff of 600 eV with harder PAW files for the light elements moved 20 shifts by a mean 0.01 eV (0.7%). Like atoms' core levels in the perfect cells differ by up to 0.04 eV, and mostly by under 0.01, so a shift of under 0.1 eV means little. Searching 47 defects again, with three times the random moves, found a state that was over 0.1 eV lower at 5 of their 154 stable charges (3%), all in oxides.", "notes": ["A list of an atom's neighbours stops at twelve or fourteen, and may skip mere contacts, so more atoms can lie within its range of lengths.", "In our test on one pair of gas molecules, the frozen core of this PAW file for Mo made the Mo 3d shift 7% larger than all-electron ΔSCF's in PySCF.", "In our tests on a few gas molecules, the frozen core of this PAW file for Al put two Al 2p shifts a mean 0.15 eV (12%) off all-electron ΔSCF's in PySCF."], "lines": [{"line": "Mo 3d", "atom": "Mo1", "which": "the defect's own Mo", "neighbours_in_r²SCAN": "6 O at 1.83 to 1.99 Å", "Bader_charge_in_r²SCAN_e": 2.85, "against": "the line of Mo_i(0) in the same crystal", "note": "With the hole the lowest empty level lies only 0.19 eV in PBEsol above the highest filled one, at this k-point, and the far atoms feel only part of the charge that they do of a hole in the perfect crystal (57% in r²SCAN and 56% in PBEsol). So some charge may have fallen towards that hole, or another final state may lie close by, and this shift is less sure.", "shift_eV": {"r²SCAN": 10.11, "HSE06": 11.11, "PBEsol": 9.12}, "agreement_between_methods": "The three methods agree on the sign. They span 1.99 eV, or 20% of their mean size.", "parts_in_r²SCAN_eV": {"initial_state": 11.01, "screening": -0.9}, "alignment_and_images_included_in_r²SCAN_eV": 0.95, "reference_sites_in_r²SCAN": [{"neighbours": "6 O at 2.19 Å and 8 Al at 2.22 to 2.81 Å", "Bader_charge_e": 0.01}]}, {"line": "O 1s", "atom": "O2", "which": "the O whose bonds the defect changes most, or one of several such, which is on or near a site of its own, 1.8 Å from the nearest part of the defect", "neighbours_in_r²SCAN": "1 Mo at 1.83 Å and 3 Al at 1.94 to 2.15 Å", "Bader_charge_in_r²SCAN_e": -1.27, "against": "the line of O in the perfect crystal", "shift_eV": {"r²SCAN": 2.18, "HSE06": 2.33, "PBEsol": 2.07}, "agreement_between_methods": "The three methods agree on the sign. They span 0.26 eV, or 12% of their mean size.", "parts_in_r²SCAN_eV": {"initial_state": 3.36, "screening": -1.18}, "alignment_and_images_included_in_r²SCAN_eV": 1.08, "reference_sites_in_r²SCAN": [{"neighbours": "4 Al at 1.86 to 1.97 Å", "Bader_charge_e": -1.67}]}, {"line": "Al 2p", "atom": "Al8", "which": "the Al whose bonds the defect changes most, or one of several such, which is on or near a site of its own, 2.8 Å from the nearest part of the defect", "neighbours_in_r²SCAN": "6 O at 1.79 to 2.10 Å", "Bader_charge_in_r²SCAN_e": 2.5, "against": "the line of Al in the perfect crystal", "shift_eV": {"r²SCAN": 1.48, "HSE06": 1.52, "PBEsol": 1.44}, "agreement_between_methods": "The three methods agree on the sign. They span 0.08 eV, or 5% of their mean size.", "parts_in_r²SCAN_eV": {"initial_state": 1.53, "screening": -0.05}, "alignment_and_images_included_in_r²SCAN_eV": 1.06, "reference_sites_in_r²SCAN": [{"neighbours": "6 O at 1.86 to 1.97 Å", "Bader_charge_e": 2.51}]}], "structure_in_r²SCAN": {"shape": "One Mo lies on a 6-fold site of Al, with 6 O at 1.83 to 1.99 Å.", "largest_force_eV_per_Å": 0.03, "nearest_and_most_shifted_atoms": {"columns": "atom, x, y and z (Å from the defect's middle), Bader charge (e), and initial-state shift (eV; Al 2p, Mo 3d and O 1s) from its own site in the perfect crystal, or for one of the defect's own atoms from its reference", "rows": ["Mo1 0.000 0.000 0.000 +2.85 +11.01", "O2 1.619 0.029 -0.846 -1.27 +3.36", "O3 -0.785 -1.416 -0.846 -1.27 +3.36", "O4 -0.835 1.388 -0.845 -1.27 +3.36", "O5 0.706 -1.299 1.332 -1.46 +2.43", "O6 -1.479 0.039 1.332 -1.46 +2.43", "O7 0.772 1.263 1.332 -1.46 +2.43", "Al8 -0.001 0.001 2.819 +2.50 +1.53", "Al9 0.016 -2.890 0.505 +2.51 +1.40", "Al10 -2.512 1.431 0.505 +2.51 +1.40", "Al11 2.495 1.461 0.505 +2.51 +1.40", "O12 1.421 -2.743 -0.843 -1.67 +1.27", "O13 -3.087 0.142 -0.843 -1.67 +1.27", "O14 1.665 2.604 -0.843 -1.67 +1.27", "Al15 2.425 -1.472 -1.767 +2.51 +1.19", "Al16 -2.489 -1.364 -1.767 +2.51 +1.19"]}, "references": {"Mo_i(0)": "One Mo lies between the sites, with 6 O at 2.19 Å and 6 Al at 2.22 to 2.81 Å."}, "primitive_cell_Å": ["-4.7596 0.0000 0.0000", "2.3798 -4.1219 0.0000", "-2.3798 1.3740 4.3321"], "supercell_matrix": [[-2, -3, -1], [0, 2, -1], [3, 0, -1]], "nearest_image_Å": 12.7}, "run_times": ["r²SCAN relaxation in VASP, with core levels and a triplet's single point, 2 runs (190 to 191 atoms): 674 to 774 s each on 16 vCPUs (Intel Xeon).", "r²SCAN relaxation of the perfect cell in VASP, with core levels and Bader charges (190 atoms): 284 s on 16 vCPUs (AMD EPYC).", "r²SCAN single point in VASP, and its Bader charges in critic2, 3 runs (190 to 191 atoms): 225 to 281 s each on 16 vCPUs (AMD EPYC, Intel Xeon).", "r²SCAN single points without a core hole and with each, in VASP, from a semilocal warm-up, 4 runs (190 to 191 atoms): 305 to 1,277 s each on 16 vCPUs (AMD EPYC, Intel Xeon).", "HSE06 single point without a core hole, in VASP, from a semilocal warm-up, 3 runs (190 to 191 atoms): 818 to 1,563 s each on 16 vCPUs (AMD EPYC).", "HSE06 single point with a core hole, in VASP, from a semilocal warm-up, 6 runs (190 to 191 atoms): 1,058 to 1,329 s each on 16 vCPUs (AMD EPYC, Intel Xeon).", "PBEsol single points without a core hole and with each, in VASP, from a semilocal warm-up, 4 runs (190 to 191 atoms): 177 to 497 s each on 16 vCPUs (AMD EPYC, Intel Xeon).", "PBEsol single point without a core hole, in VASP, from a semilocal warm-up (190 atoms): 63 s on 16 vCPUs (Intel Xeon)."]}